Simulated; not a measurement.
{"formula": "FeCo7", "space_group": "P4/mmm", "property": "magnetocrystalline anisotropy and orbital moments", "method": {"name": "r²SCAN with spin–orbit coupling, in the projected form, by second variation, summed by tetrahedra, without the spins' canting", "program": "dft", "known_error": "On 20 ferromagnetic metals in our tests, given their measured structures and orders, it had the measured easy direction for 16 and the anisotropy constant within a factor of two for 10, but another order can reverse its sign. r²SCAN has no unique form for spins that can tilt. On 60 random magnets with small cells, in the DFT code but with smearing, older PAW data and coarser k-meshes, the spin–orbit part in its multicollinear form, which we trust less, differed from the projected form's by a median of 21%, and had the other sign for 6."}, "notes": ["The anisotropy is for 0 K, and includes the dipolar energy. We haven't tested the orbital moments against measurements.", "An element's sites are numbered as they come in the structure.", "The remaining notes are on the crystal's structure and ground state.", "r²SCAN puts the magnetic metals Cr, Fe and Co too low in energy beside many of their compounds, so one that has been made can seem unstable, most of all where that element is among its competing phases.", "r²SCAN can give a metal moments that are too large, or that the real one lacks, and can choose the wrong order."], "values": {"anisotropy_constant_MJ_per_m3": -0.36, "anisotropy_energy_meV_per_magnetic_atom": -0.024, "easy_plane_at_right_angles_to": "c", "direction_is_clear_of_the_k_point_error": true, "field_that_turns_it_out_of_the_plane_T": 0.43, "spin_magnetisation_T": 2.07, "orbital_moments_μB": {"spins along c": {"Fe": 0.054, "Co1": 0.077, "Co2": 0.075, "Co3": 0.076, "Co4": 0.077}, "spins along a": {"Fe": 0.058, "Co1": 0.076, "Co2": 0.084, "Co3": 0.073, "Co4": 0.077}}}, "structure": {"cell": {"a": 3.517, "c": 7.081}, "sites": [["Fe", "1a", 0, 0, 0], ["Co", "1b", 0, 0, 0.5], ["Co", "1c", 0.5, 0.5, 0], ["Co", "1d", 0.5, 0.5, 0.5], ["Co", "4i", 0, 0.5, 0.2549]], "relaxed_in": "r²SCAN", "starting_structure": "a calculated one from the Alexandria database"}, "ground_state": {"method": "r²SCAN", "program": "dft", "energy_above_hull_meV_per_atom": 48, "magnetic_order": "ferromagnetic"}, "notes_on_the_results": {"notes": ["Spin–orbit coupling is added to the collinear state by second variation. In r²SCAN the spin moments within atomic spheres are Fe 2.94, Co1 1.96, Co2 1.94, Co3 1.93, Co4 1.93 μB. The magnetic atoms are taken to be those of Fe, Co1, Co2, Co3 and Co4.", "The spins lie in the plane at right angles to c. Along c they cost 0.0244 meV per magnetic atom more, so K = −0.357 MJ/m³, to within about 0.025 from the k-points and how they are summed.", "In meV per magnetic atom, the energy along a less that along c is made of −0.0236 from spin–orbit coupling in second variation with smearing, −0.0004 from removing the smearing and −0.0004 from the dipolar fields between the atoms (without a sample's shape). Half the change in each element's spin–orbit energy is Fe −0.0072, Co −0.0159. That splits what two elements cause together equally between them, and would add up to the first part if second order were exact.", "Orbital moments are means over a site's atoms, projected on orthogonalised (Löwdin) atomic orbitals, in second variation, and positive where parallel to the atom's spin.", "As a magnet it has no easy axis, and so no magnetic hardness.", "The dipolar part is summed over the spin density of the run without spin–orbit coupling. It leaves out each atom's field on itself, taking an atom to be all the points that lie nearest to it.", "In its projected form, r²SCAN sees the spin density only along the direction that is being tested, so a tilt of the spins away from that direction has no exchange field. Symmetry lets the spins cant when they lie along some of these directions. The projected form leaves out the energy of that canting, which can exceed the whole anisotropy, and reverse its sign.", "The finest k-mesh has 3,456 points. The directions' energies are summed on it by tetrahedra, which have no smearing but converge more slowly with the k-mesh. The density, the spin and orbital moments and the elements' shares have a Gaussian smearing of 0.1 eV. The PAW data and the cutoff, of 561 eV, are the defaults of the DFT code."]}, "run_times": {"this_property": ["r²SCAN single point (8 atoms, 432 k-points, spin-polarised): 15 s on 4 vCPUs (Intel Xeon).", "NumPy and SciPy, dipolar sum over the spin density: 3 s on 4 vCPUs (Intel Xeon).", "r²SCAN single point with force-theorem magnetic anisotropy, continued from the converged state (8 atoms, 432 k-points, 3,456-point k-mesh for the non-self-consistent bands, spin-polarised): 2.6 min on 4 vCPUs (Intel Xeon).", "Together these used 11 vCPU-minutes."]}}